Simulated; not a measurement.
{"material": "P4/nmm ZrSiS(001) on Pnma GeSe(001)", "family": "metals on semiconductors and insulators", "design": {"substrate": "GeSe", "film": "ZrSiS", "fit": 1}, "method": "One abrupt interface between two stoichiometric slabs in vacuum, at 0 K, with the film strained to the substrate. Indices are on the axes of each space group's standard setting. Each crystal was relaxed beforehand in r²SCAN+rVV10 in VASP. The learned potential PET-MAD ranked its faces and endings, and with D3 chose the arrangement, and but for magnetic metals and some other magnets set the film's thinning and inner displacements and each slab's far face, which DFT holds as they are. r²SCAN+rVV10 in our DFT code (PAW, 480 eV, dipole correction) relaxed up to 6 Å on each side of the interface, and the same atoms of each slab alone, for up to three pairs of endings. The values are those of the pair with the highest work of separation less the cost of its two cuts, which is the potential's less what the bare slabs gain in DFT. Band edges are those of the unstrained bulk crystals in HSE06, plus any spin–orbit shift from r²SCAN in VASP, lined up by the atoms' potentials in each slab's middle, and followed to the interface along any field there.", "check_against_measurements": {"summary": "The barriers were compared with published measurements on 249 pairs, whatever face was measured and with a pair's two barriers related by its measured gap, and were 0.45 eV off for electrons and 0.53 for holes (root mean square), with the largest misses on wide gaps. Their differences between two substrates under one metal beat predicting none, though for electrons only narrowly without the gaps of over 5 eV, but those between two metals on one substrate didn't: they were 0.44 eV off against 0.38, though 70% of those measured at 0.2 eV or more had the right sign. The works were compared with those of 62 pairs, mostly from liquid drops on ceramics or glass and then raised by 28% (the median by which the solid metals' calculated surface energies exceed their liquids' measured surface tensions), and were 0.76 J/m² too high on average, most of all on nitrides, SiC and diamond, and their differences were worse than predicting none (1.04 against 0.54 J/m²). The dipole is unchecked. Where two metals' barriers were calculated to differ by 0.65 eV or more, the measured difference was typically a third of that, so a ranking of metals is the calculation's, and may not hold in real contacts. The 25 electron barriers that were calculated at 0.6 eV or less, with 1.5 eV or more for holes, were 0.5 eV too low on average. About a fifth of the library was added after this comparison: most of its magnets, ordered alloys and semimetals, every crystal of over 24 atoms, and those with Pr, Nd or a noble gas. Eleven electron barriers with those metals, seven of them Cr's, were then 0.77 eV off, or 0.43 without Cr on BN, which was 2.2 eV too low. Three more were stopped unfinished.", "properties": {"electron barrier": {"bar": "missed, with an error in a change of substrate of 0.63 eV, against a bar of 0.40 and 1.31 for predicting no change", "least_change_taken_as_resolved": "0.65 eV"}, "hole barrier": {"bar": "missed, with an error in a change of substrate of 0.80 eV, against a bar of 0.40 and 1.71 for predicting no change", "least_change_taken_as_resolved": "0.8 eV"}}, "failed": {"a barrier's change between two metals on one substrate": "an error of 0.44 eV, against a bar of 0.40 and 0.38 for predicting no change", "work of separation": "an error in a change of 1.04 J/m², against a bar of 0.45 and 0.54 for predicting no change"}}, "known_limit": "Against measurements of liquid metals on crystals with a gap, this method's works of separation did worse than predicting no change. They are those of ideal, clean faces, and can be many times the measured ones, above all on diamond, SiC and nitrides.", "warnings": ["Nothing tests how far the two crystals would react in time, or whether this interface could be grown. Other faces, endings or oxygen contents can give very different values."], "caution": "Some of these results are doubtful; see the notes after them.", "substrate": {"formula": "GeSe", "space_group": "Pnma", "lattice_lengths_A": [10.904, 3.785, 4.571], "face": "(001)", "cells_in_the_ending": 1, "outer_planes_before_relaxing": "Ge, Se₂ at 1.8 Å, Ge at 2.3 Å", "on_the_relaxed_bare_face": "each element's outermost atom lies at a depth of 0.0 Å for Ge and 1.2 Å for Se", "hse06_gap_eV": 1.33, "r2scan_rvv10_gap_without_spin_orbit_coupling_eV": 1.04, "spin_orbit_coupling_included": true, "bare_ionisation_energy_eV": 4.86, "bare_electron_affinity_eV": 3.52}, "film": {"formula": "ZrSiS", "space_group": "P4/nmm", "lattice_lengths_A": [3.544, 3.544, 8.116], "face": "(001)", "cells_in_the_ending": 1, "outer_planes_before_relaxing": "S, Zr at 0.9 Å", "on_the_relaxed_bare_face": "each element's outermost atom lies at a depth of 0.0 Å for S, 1.0 Å for Zr and 3.2 Å for Si", "note": "The lattice lengths are the unstrained crystal's, and the bare levels the strained film's.", "bare_work_function_eV": 4.8}, "fit": "10 cells of ZrSiS(001) on 3 of GeSe(001), with [3-10] along [100], in 123.8 Å² and 240 atoms; the film is strained by +1.3% and −2.7% in the plane and +0.8% along its normal", "values": {"electron_barrier_eV": 0.76, "hole_barrier_eV": 0.57, "work_of_separation_J_per_m2": 0.33, "shortest_distance_across_A": 2.84, "interface_dipole_eV": 0.51}, "standard_errors": {}, "definitions": {"electron_barrier_eV": "The substrate's conduction edge less the Fermi level.", "hole_barrier_eV": "The Fermi level less the substrate's valence edge.", "work_of_separation_J_per_m2": "The energy to part the interface into two relaxed slabs, with the film still strained.", "shortest_distance_across_A": "The shortest distance between an atom of the substrate and one of the film.", "interface_dipole_eV": "How far joining raises the film's levels against the substrate's, from where a common vacuum level puts them."}, "search": ["the learned potential PET-MAD, with D3's dispersion, relaxed 32 placings, and has a work of separation of 0.30 J/m² for this one", "GeSe ends, before relaxing and in one cell of its face, in Ge, Se₂ at 1.8 Å, Ge at 2.3 Å", "ZrSiS ends, before relaxing and in one cell of its face, in S, Zr at 0.9 Å"], "other_endings": [], "bonding": "shortest distance across 2.84 Å (S–Ge, the film's atom first); contacts within 1.17 times their covalent radii and 0.7 Å of both atoms' shortest: Zr–Ge 2.4 per nm² at 3.07–3.21 Å", "structure": {"cell_A": [[0.0, 10.904, 0.0], [-11.356, 0.0, 0.0], [0.0, 0.0, 53.76]], "symbols": "Ge Se Se Ge Ge Se Se Ge Ge Se Se Ge Ge Se Se Ge Ge Se Se Ge Ge Se Se Ge Ge Se Se Ge Ge Se Se Ge Ge Se Se Ge Ge Se Se Ge Ge Se Se Ge Ge Se Se Ge Ge Se Se Ge Ge Se Se Ge Ge Se Se Ge Ge Se Se Ge Ge Se Se Ge Ge Se Se Ge Ge Se Se Ge Ge Se Se Ge Ge Se Se Ge Ge Se Se Ge Ge Se Se Ge Ge Se Se Ge Ge Se Se Ge Ge Se Se Ge Ge Se Se Ge Ge Se Se Ge Ge Se Se Ge Ge Se Se Ge S Zr Si Si Zr S S Zr Si Si Zr S S Zr Si Si Zr S S Zr Si Si Zr S S Zr Si Si Zr S S Zr Si Si Zr S S Zr Si Si Zr S S Zr Si Si Zr S S Zr Si Si Zr S S Zr Si Si Zr S S Zr Si Si Zr S S Zr Si Si Zr S S Zr Si Si Zr S S Zr Si Si Zr S S Zr Si Si Zr S S Zr Si Si Zr S S Zr Si Si Zr S S Zr Si Si Zr S S Zr Si Si Zr S S Zr Si Si Zr S", "substrate_atoms": 120, "positions_from_the_learned_potential_A": [[-4.73, 0.51, 7.09], [-6.62, 1.53, 8.45], [-4.73, 9.2, 8.37], [-6.63, 4.1, 8.91], [-6.63, 9.58, 10.05], [-4.73, 3.81, 10.58], [-6.62, 7.09, 10.66], [-4.73, 1.29, 11.23], [-4.73, 6.82, 12.36], [-6.62, 1.61, 12.92], [-4.73, 9.29, 13.02], [-6.62, 4.11, 13.5], [-6.62, 9.56, 14.73], [-4.73, 3.84, 15.21], [-6.62, 7.06, 15.31], [-4.73, 1.34, 15.79], [-4.73, 6.8, 17.01], [-6.62, 1.61, 17.49], [-4.73, 9.29, 17.59], [-6.62, 4.11, 18.07], [-6.62, 9.56, 19.3], [-4.73, 3.84, 19.78], [-6.62, 7.06, 19.88], [-4.73, 1.34, 20.36], [-4.73, 6.8, 21.58], [-6.62, 1.61, 22.06], [-4.73, 9.29, 22.16], [-6.62, 4.11, 22.64], [-6.62, 9.56, 23.87], [-4.73, 3.84, 24.35], [-6.64, 7.07, 24.43], [-4.75, 1.35, 25.01], [-4.74, 6.76, 26.1], [-6.67, 1.63, 26.72], [-4.73, 9.28, 26.78], [-6.68, 4.15, 27.27], [-6.6, 9.59, 28.48], [-4.73, 3.6, 28.78], [-6.54, 7.02, 28.91], [-4.69, 5.72, 30.11], [-0.95, 0.51, 7.09], [-2.84, 1.53, 8.45], [-0.95, 9.2, 8.37], [-2.84, 4.1, 8.91], [-2.84, 9.58, 10.05], [-0.95, 3.81, 10.58], [-2.84, 7.09, 10.66], [-0.95, 1.29, 11.23], [-0.94, 6.82, 12.36], [-2.84, 1.61, 12.92], [-0.95, 9.29, 13.02], [-2.84, 4.11, 13.5], [-2.84, 9.56, 14.73], [-0.95, 3.84, 15.21], [-2.84, 7.06, 15.31], [-0.95, 1.34, 15.79], [-0.95, 6.8, 17.01], [-2.84, 1.61, 17.49], [-0.95, 9.29, 17.59], [-2.84, 4.11, 18.07], [-2.84, 9.56, 19.3], [-0.95, 3.84, 19.78], [-2.84, 7.06, 19.88], [-0.95, 1.34, 20.36], [-0.95, 6.8, 21.58], [-2.84, 1.61, 22.06], [-0.95, 9.29, 22.16], [-2.84, 4.11, 22.64], [-2.84, 9.56, 23.87], [-0.95, 3.84, 24.35], [-2.85, 7.07, 24.41], [-0.9, 1.35, 25.01], [-0.96, 6.75, 26.11], [-2.81, 1.58, 26.69], [-0.99, 9.28, 26.77], [-2.79, 4.07, 27.2], [-2.86, 9.49, 28.48], [-0.92, 3.71, 28.99], [-2.86, 6.89, 28.81], [-0.96, 5.94, 30.14], [-8.52, 0.51, 7.09], [-10.41, 1.53, 8.45], [-8.52, 9.2, 8.37], [-10.41, 4.1, 8.91], [-10.41, 9.58, 10.05], [-8.52, 3.81, 10.58], [-10.41, 7.09, 10.66], [-8.52, 1.29, 11.23], [-8.52, 6.82, 12.36], [-10.41, 1.61, 12.92], [-8.52, 9.29, 13.02], [-10.41, 4.11, 13.5], [-10.41, 9.56, 14.73], [-8.52, 3.84, 15.21], [-10.41, 7.06, 15.31], [-8.52, 1.34, 15.79], [-8.52, 6.8, 17.01], [-10.41, 1.61, 17.49], [-8.52, 9.29, 17.59], [-10.41, 4.11, 18.07], [-10.41, 9.56, 19.3], [-8.52, 3.84, 19.78], [-10.41, 7.06, 19.88], [-8.52, 1.34, 20.36], [-8.52, 6.8, 21.58], [-10.41, 1.61, 22.06], [-8.52, 9.29, 22.16], [-10.41, 4.11, 22.64], [-10.41, 9.56, 23.87], [-8.52, 3.84, 24.35], [-10.4, 7.07, 24.44], [-8.53, 1.35, 25.01], [-8.52, 6.76, 26.14], [-10.38, 1.63, 26.76], [-8.53, 9.26, 26.85], [-10.36, 4.12, 27.36], [-10.48, 9.56, 28.47], [-8.47, 3.9, 29.15], [-10.53, 7.0, 28.75], [-8.57, 6.24, 30.18], [-2.27, 9.27, 46.67], [-1.14, 0.55, 45.7], [-2.84, 10.9, 43.54], [-0.57, 9.82, 43.53], [-2.27, 9.27, 41.37], [-1.14, 0.55, 40.47], [-2.27, 9.27, 38.47], [-1.14, 0.55, 37.57], [-2.84, 0.01, 35.42], [-0.57, 9.82, 35.4], [-2.26, 9.31, 33.25], [-1.14, 0.56, 32.23], [-10.22, 10.36, 46.67], [-9.09, 1.64, 45.7], [-10.79, 1.09, 43.54], [-8.52, 0.0, 43.53], [-10.22, 10.36, 41.37], [-9.09, 1.64, 40.47], [-10.22, 10.36, 38.47], [-9.09, 1.64, 37.57], [-10.79, 1.09, 35.41], [-8.52, 0.0, 35.4], [-10.21, 10.37, 33.23], [-9.09, 1.63, 32.25], [-6.82, 0.55, 46.67], [-5.68, 2.73, 45.7], [-7.39, 2.18, 43.54], [-5.11, 1.09, 43.53], [-6.82, 0.55, 41.37], [-5.68, 2.73, 40.47], [-6.82, 0.55, 38.47], [-5.68, 2.73, 37.57], [-7.38, 2.18, 35.42], [-5.12, 1.09, 35.4], [-6.82, 0.55, 33.23], [-5.69, 2.72, 32.26], [-1.14, 6.0, 46.67], [-0.0, 8.18, 45.7], [-1.71, 7.63, 43.54], [-10.79, 6.54, 43.53], [-1.14, 6.0, 41.37], [-0.0, 8.18, 40.47], [-1.14, 6.0, 38.47], [-0.0, 8.18, 37.57], [-1.7, 7.64, 35.4], [-10.8, 6.55, 35.39], [-1.14, 6.01, 33.19], [-11.35, 8.22, 32.24], [-9.09, 7.09, 46.67], [-7.95, 9.27, 45.7], [-9.66, 8.72, 43.54], [-7.39, 7.63, 43.53], [-9.09, 7.09, 41.37], [-7.95, 9.27, 40.47], [-9.09, 7.09, 38.47], [-7.95, 9.27, 37.57], [-9.66, 8.73, 35.4], [-7.39, 7.64, 35.4], [-9.09, 7.09, 33.21], [-7.95, 9.27, 32.23], [-5.68, 8.18, 46.67], [-4.54, 10.36, 45.7], [-6.25, 9.81, 43.54], [-3.98, 8.73, 43.53], [-5.68, 8.18, 41.37], [-4.55, 10.36, 40.47], [-5.68, 8.18, 38.47], [-4.55, 10.36, 37.57], [-6.25, 9.82, 35.42], [-3.98, 8.73, 35.4], [-5.69, 8.21, 33.26], [-4.55, 10.37, 32.24], [-0.0, 2.73, 46.67], [-10.22, 4.91, 45.7], [-0.57, 4.36, 43.54], [-9.66, 3.27, 43.53], [-0.0, 2.73, 41.37], [-10.22, 4.91, 40.47], [-0.0, 2.73, 38.47], [-10.22, 4.91, 37.57], [-0.57, 4.37, 35.4], [-9.66, 3.27, 35.4], [-0.01, 2.71, 33.24], [-10.22, 4.86, 32.27], [-7.95, 3.82, 46.67], [-6.82, 6.0, 45.7], [-8.52, 5.45, 43.54], [-6.25, 4.36, 43.53], [-7.95, 3.82, 41.37], [-6.82, 6.0, 40.47], [-7.95, 3.82, 38.47], [-6.82, 6.0, 37.57], [-8.52, 5.45, 35.41], [-6.25, 4.36, 35.4], [-7.94, 3.78, 33.26], [-6.79, 5.97, 32.38], [-4.54, 4.91, 46.67], [-3.41, 7.09, 45.7], [-5.12, 6.54, 43.54], [-2.84, 5.45, 43.53], [-4.55, 4.91, 41.37], [-3.41, 7.09, 40.47], [-4.55, 4.91, 38.47], [-3.41, 7.09, 37.57], [-5.11, 6.55, 35.41], [-2.84, 5.46, 35.4], [-4.53, 4.91, 33.23], [-3.41, 7.17, 32.34], [-3.41, 1.64, 46.67], [-2.27, 3.82, 45.7], [-3.98, 3.27, 43.54], [-1.71, 2.18, 43.53], [-3.41, 1.64, 41.37], [-2.27, 3.82, 40.47], [-3.41, 1.64, 38.47], [-2.27, 3.82, 37.57], [-3.98, 3.28, 35.41], [-1.71, 2.19, 35.4], [-3.42, 1.64, 33.24], [-2.3, 3.8, 32.26]], "relaxed_positions_A": [[-4.73, 0.51, 7.09], [-6.62, 1.53, 8.45], [-4.73, 9.2, 8.37], [-6.63, 4.1, 8.91], [-6.63, 9.58, 10.05], [-4.73, 3.81, 10.58], [-6.62, 7.09, 10.66], [-4.73, 1.29, 11.23], [-4.73, 6.82, 12.36], [-6.62, 1.61, 12.92], [-4.73, 9.29, 13.02], [-6.62, 4.11, 13.5], [-6.62, 9.56, 14.73], [-4.73, 3.84, 15.21], [-6.62, 7.06, 15.31], [-4.73, 1.34, 15.79], [-4.73, 6.8, 17.01], [-6.62, 1.61, 17.49], [-4.73, 9.29, 17.59], [-6.62, 4.11, 18.07], [-6.62, 9.56, 19.3], [-4.73, 3.84, 19.78], [-6.62, 7.06, 19.88], [-4.73, 1.34, 20.36], [-4.73, 6.8, 21.58], [-6.62, 1.61, 22.06], [-4.73, 9.29, 22.16], [-6.62, 4.11, 22.64], [-6.62, 9.56, 23.87], [-4.73, 3.84, 24.35], [-6.64, 7.07, 24.44], [-4.75, 1.36, 25.02], [-4.74, 6.75, 26.11], [-6.68, 1.65, 26.72], [-4.73, 9.3, 26.75], [-6.66, 4.16, 27.28], [-6.59, 9.58, 28.48], [-4.7, 3.57, 28.77], [-6.53, 7.0, 28.88], [-4.69, 5.7, 30.09], [-0.95, 0.51, 7.09], [-2.84, 1.53, 8.45], [-0.95, 9.2, 8.37], [-2.84, 4.1, 8.91], [-2.84, 9.58, 10.05], [-0.95, 3.81, 10.58], [-2.84, 7.09, 10.66], [-0.95, 1.29, 11.23], [-0.94, 6.82, 12.36], [-2.84, 1.61, 12.92], [-0.95, 9.29, 13.02], [-2.84, 4.11, 13.5], [-2.84, 9.56, 14.73], [-0.95, 3.84, 15.21], [-2.84, 7.06, 15.31], [-0.95, 1.34, 15.79], [-0.95, 6.8, 17.01], [-2.84, 1.61, 17.49], [-0.95, 9.29, 17.59], [-2.84, 4.11, 18.07], [-2.84, 9.56, 19.3], [-0.95, 3.84, 19.78], [-2.84, 7.06, 19.88], [-0.95, 1.34, 20.36], [-0.95, 6.8, 21.58], [-2.84, 1.61, 22.06], [-0.95, 9.29, 22.16], [-2.84, 4.11, 22.64], [-2.84, 9.56, 23.87], [-0.95, 3.84, 24.35], [-2.85, 7.07, 24.42], [-0.89, 1.35, 25.01], [-0.95, 6.75, 26.12], [-2.8, 1.59, 26.68], [-0.99, 9.3, 26.74], [-2.78, 4.08, 27.17], [-2.86, 9.46, 28.48], [-0.92, 3.7, 28.97], [-2.87, 6.85, 28.73], [-0.98, 5.95, 30.1], [-8.52, 0.51, 7.09], [-10.41, 1.53, 8.45], [-8.52, 9.2, 8.37], [-10.41, 4.1, 8.91], [-10.41, 9.58, 10.05], [-8.52, 3.81, 10.58], [-10.41, 7.09, 10.66], [-8.52, 1.29, 11.23], [-8.52, 6.82, 12.36], [-10.41, 1.61, 12.92], [-8.52, 9.29, 13.02], [-10.41, 4.11, 13.5], [-10.41, 9.56, 14.73], [-8.52, 3.84, 15.21], [-10.41, 7.06, 15.31], [-8.52, 1.34, 15.79], [-8.52, 6.8, 17.01], [-10.41, 1.61, 17.49], [-8.52, 9.29, 17.59], [-10.41, 4.11, 18.07], [-10.41, 9.56, 19.3], [-8.52, 3.84, 19.78], [-10.41, 7.06, 19.88], [-8.52, 1.34, 20.36], [-8.52, 6.8, 21.58], [-10.41, 1.61, 22.06], [-8.52, 9.29, 22.16], [-10.41, 4.11, 22.64], [-10.41, 9.56, 23.87], [-8.52, 3.84, 24.35], [-10.4, 7.07, 24.46], [-8.53, 1.35, 25.01], [-8.51, 6.75, 26.15], [-10.38, 1.64, 26.76], [-8.52, 9.29, 26.82], [-10.34, 4.14, 27.37], [-10.48, 9.53, 28.47], [-8.46, 3.92, 29.18], [-10.53, 6.96, 28.66], [-8.59, 6.28, 30.15], [-2.28, 9.27, 46.67], [-1.14, 0.55, 45.7], [-2.85, 10.91, 43.54], [-0.58, 9.82, 43.53], [-2.28, 9.27, 41.37], [-1.14, 0.55, 40.47], [-2.28, 9.28, 38.47], [-1.14, 0.55, 37.57], [-2.85, 0.01, 35.39], [-0.57, 9.82, 35.38], [-2.27, 9.31, 33.23], [-1.15, 0.56, 32.2], [-10.23, 10.36, 46.67], [-9.09, 1.64, 45.7], [-10.8, 1.09, 43.54], [-8.53, 0.01, 43.53], [-10.23, 10.36, 41.37], [-9.09, 1.64, 40.47], [-10.23, 10.37, 38.47], [-9.09, 1.64, 37.57], [-10.8, 1.1, 35.39], [-8.53, 0.0, 35.37], [-10.22, 10.37, 33.21], [-9.1, 1.62, 32.22], [-6.82, 0.55, 46.67], [-5.69, 2.73, 45.7], [-7.39, 2.18, 43.54], [-5.12, 1.1, 43.53], [-6.82, 0.55, 41.37], [-5.69, 2.73, 40.47], [-6.82, 0.55, 38.47], [-5.69, 2.73, 37.57], [-7.39, 2.18, 35.39], [-5.12, 1.1, 35.37], [-6.82, 0.55, 33.21], [-5.7, 2.73, 32.23], [-1.14, 6.0, 46.67], [-0.01, 8.18, 45.7], [-1.71, 7.64, 43.54], [-10.8, 6.55, 43.53], [-1.14, 6.0, 41.37], [-0.01, 8.18, 40.47], [-1.14, 6.01, 38.47], [-0.01, 8.19, 37.57], [-1.7, 7.64, 35.38], [-10.8, 6.55, 35.36], [-1.14, 6.01, 33.16], [-11.35, 8.23, 32.2], [-9.09, 7.09, 46.67], [-7.96, 9.27, 45.7], [-9.66, 8.73, 43.54], [-7.39, 7.64, 43.53], [-9.09, 7.09, 41.37], [-7.96, 9.27, 40.47], [-9.09, 7.1, 38.47], [-7.96, 9.28, 37.57], [-9.66, 8.73, 35.38], [-7.4, 7.64, 35.37], [-9.1, 7.09, 33.17], [-7.95, 9.27, 32.18], [-5.69, 8.18, 46.67], [-4.55, 10.36, 45.7], [-6.26, 9.82, 43.54], [-3.98, 8.73, 43.53], [-5.69, 8.18, 41.37], [-4.55, 10.36, 40.47], [-5.69, 8.19, 38.47], [-4.55, 10.37, 37.57], [-6.26, 9.82, 35.39], [-3.98, 8.74, 35.38], [-5.69, 8.21, 33.23], [-4.55, 10.37, 32.2], [-0.01, 2.73, 46.67], [-10.23, 4.91, 45.7], [-0.58, 4.36, 43.54], [-9.66, 3.28, 43.53], [-0.01, 2.73, 41.37], [-10.23, 4.91, 40.47], [-0.01, 2.73, 38.47], [-10.23, 4.91, 37.57], [-0.58, 4.37, 35.38], [-9.67, 3.28, 35.38], [-0.02, 2.71, 33.21], [-10.23, 4.86, 32.24], [-7.96, 3.82, 46.67], [-6.82, 6.0, 45.7], [-8.53, 5.46, 43.54], [-6.26, 4.37, 43.53], [-7.96, 3.82, 41.37], [-6.82, 6.0, 40.47], [-7.96, 3.82, 38.47], [-6.82, 6.0, 37.57], [-8.53, 5.46, 35.38], [-6.25, 4.37, 35.38], [-7.95, 3.79, 33.23], [-6.8, 5.97, 32.33], [-4.55, 4.91, 46.67], [-3.41, 7.09, 45.7], [-5.12, 6.55, 43.54], [-2.85, 5.46, 43.53], [-4.55, 4.91, 41.37], [-3.42, 7.09, 40.47], [-4.55, 4.91, 38.47], [-3.42, 7.1, 37.57], [-5.12, 6.55, 35.39], [-2.84, 5.46, 35.37], [-4.54, 4.92, 33.2], [-3.41, 7.18, 32.3], [-3.42, 1.64, 46.67], [-2.28, 3.82, 45.7], [-3.99, 3.27, 43.54], [-1.71, 2.19, 43.53], [-3.42, 1.64, 41.37], [-2.28, 3.82, 40.47], [-3.42, 1.64, 38.47], [-2.28, 3.82, 37.57], [-3.98, 3.28, 35.39], [-1.71, 2.19, 35.38], [-3.43, 1.64, 33.21], [-2.31, 3.81, 32.22]], "largest_force_eV_per_A": 0.013}, "notes_on_the_results": {"warnings": ["ZrSiS has few states at its Fermi level, which its faces, strain or doping can therefore move, and it's calculated without spin–orbit coupling.", "The joined cell has rearranged, moving an atom of Ge in GeSe by 1.3 Å, and another search could end elsewhere.", "The calculated cell of GeSe differs in shape from its measured one by over 5%, so the fit and the strains may not be the real crystal's."]}, "run_times": ["structure search with the learned potential PET-MAD and D3 (240 atoms): 327 s on 16 vCPUs (Intel Xeon).", "r²SCAN+rVV10 potentials and edges of a bulk crystal in our DFT code (8 atoms): 7 s on 16 vCPUs (AMD EPYC).", "HSE06 band edges of a bulk crystal in our DFT code (8 atoms): 10 s on 16 vCPUs (AMD EPYC).", "r²SCAN+rVV10 relaxation of a slab in our DFT code, 3 runs (120 to 240 atoms): 54 to 2,311 s each on 16 vCPUs (AMD EPYC).", "r²SCAN+rVV10 single point of a slab in our DFT code, 2 runs (120 to 240 atoms): 240 to 621 s each on 60 vCPUs (Intel Xeon).", "r²SCAN+rVV10 single point of a slab in our DFT code (120 atoms): 170 s on 16 vCPUs (Intel Xeon)."]}